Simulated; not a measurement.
{"formula": "Co5FeO12", "space_group": "C2/m", "property": "refractive index and optical absorption", "method": {"name": "r²SCAN+U+rVV10 by independent particles, moved to HSE06's gap, without excitons, local fields, phonons or spin–orbit coupling", "program": "dft", "known_error": "We have no test on magnets, and in our tests on 54 other crystals with direct gaps over 1.2 eV, it missed the refractive index measured below the gap by 3% on average."}, "notes": ["In a magnet one shift for all transitions is crude, and those within an ion's own shell, which colour many such crystals, are missing. Local fields would lower the index and the absorption most for light polarised perpendicular to its layers. In our tests on four layered semiconductors, that index less the one within the layers was 0.2 to 0.6 too high, so a large birefringence may be half the real one, and a small one many times too small or of the wrong sign.", "The onsets share the error of HSE06's gap. In our tests on 44 magnetic insulators of 3d metals, HSE06 missed the measured gap, mostly an edge of absorption, by 0.7 eV on average, and was usually too wide.", "Coordinates of k are in the reciprocal axes of the conventional cell.", "The remaining notes are on the crystal's structure and ground state.", "In our tests on oxides, the gap in r²SCAN with a U missed measured ones by 0.5 eV on average, and was about as often too wide as too narrow.", "r²SCAN+U+rVV10 can choose the wrong magnetic order, or give one to a crystal that really has none."], "caution": "The crystal's structure or ground state is in some doubt; see the notes after the results.", "structure": {"cell": {"a": 4.864, "b": 8.424, "c": 8.847, "beta": 100.55}, "sites": [["Co", "2a", 0, 0, 0], ["Co", "4g", 0, 0.3333, 0], ["Co", "4h", 0, 0.1667, 0.5], ["Fe", "2d", 0, 0.5, 0.5], ["O", "4i", 0.1328, 0, 0.3918], ["O", "4i", 0.2979, 0, 0.8933], ["O", "8j", 0.2023, 0.1668, 0.1067], ["O", "8j", 0.1295, 0.3344, 0.3918]], "relaxed_in": "r²SCAN+U+rVV10 (U = 2.3 eV on Co and 2.5 eV on Fe)", "starting_structure": "a calculated one from the Materials Project"}, "values": {"refractive_index_at_long_wavelengths": 2.91, "electronic_permittivity": 8.48, "refractive_index_at_589_nm": 3.5, "refractive_index_at_589_nm_by_polarisation": {"perpendicular to the ab plane": 2.7, "along b": 3.84, "along a": 3.84}, "birefringence_at_long_wavelengths": 0.749, "birefringence_at_589_nm": 1.137, "abbe_number": null, "onset_of_direct_absorption_at_1_per_μm_eV": 2.21, "onset_above_band_gap_eV": 0.22, "onset_of_direct_absorption_at_10_per_μm_eV": 2.27, "direct_absorption_at_589_nm_per_μm": 0, "efficiency_of_an_ideal_solar_cell_0.5_μm_thick_by_direct_absorption_percent": 16.1}, "ground_state": {"method": "r²SCAN+U+rVV10", "program": "dft", "energy_above_hull_meV_per_atom": 214, "magnetic_order": "ferrimagnetic", "kind_of_order_is_decided_in_this_method": false}, "notes_on_the_results": {"notes": ["Every transition is moved up by 0.96 eV, which makes the least direct gap 2.21 eV, as in HSE06. The band gap in HSE06 is 1.98 eV, and without phonons nothing is absorbed between the two. The calculated cell is nearly 3 copies of a smaller one, whose bands it folds together, so the least direct gap here may be an indirect gap of that smaller cell.", "The transition across r²SCAN+U+rVV10's least direct gap, at a point near k = (0.35, 1, −0.07) in this cell's folded zone, is weak: its Kane energy 2|p|²/m is 0.19 eV, as a mean over polarisations. The first transition at that point whose mean Kane energy is 1 eV or more lies 2.19 eV higher. But absorption is strong just above that gap, so the transition across the least direct gap doesn't describe the edge.", "The polarisations' onsets lie close together: their spread, from where one reaches 1 per μm to where all do, is 0.04 eV.", "Up to 9 eV, the mean ε₂, smoothed by 0.1 eV, has peaks of 13 at 3.8 eV and 12 at 4.8 eV.", "The mean index rises by 0.3838 from 656 to 486 nm, for an Abbe number of 6.5, which doesn't count, since the crystal absorbs at or near those wavelengths.", "Sunlight (AM1.5G) offers 14.9 mA/cm² above the band gap of 1.98 eV, of which a film 500 nm thick on a mirror, with no reflection at its front, absorbs 10.4 by direct transitions. With only the radiative loss of a perfect absorber with that gap, a film's efficiency would be 16.1%.", "The remaining notes are on the crystal's structure and ground state.", "The magnetic order is undecided, since the lowest states are too close to rank with confidence."]}, "run_times": {"this_property": ["HSE06 single point with band energies (18 atoms, 45 k-points, bands at 8 k-points, spin-polarised): 91 s on 16 vCPUs (AMD EPYC).", "r²SCAN+U+rVV10 single point with independent-particle optics (18 atoms, 256 k-points, 162 bands, k·p interpolation between the k-points, spin-polarised): 2.0 min on 16 vCPUs (AMD EPYC).", "r²SCAN+U+rVV10 single point with independent-particle optics (18 atoms, 256 k-points, 1 k-point for the optics, 53 empty bands, spin-polarised): 2.4 min on 16 vCPUs (AMD EPYC).", "Together these used 95 vCPU-minutes."]}}